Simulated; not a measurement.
{"formula": "Sc4TiO4Se4", "space_group": "C2/m", "property": "electronic permittivity and Born charges", "method": {"name": "HSE06 perturbation theory, with the ions held, on the structure from r²SCAN", "program": "dft", "known_error": "In our tests of HSE06 on 19 crystals without moments, the electronic permittivity was typically 2% from the measured one, and at worst 35% too low."}, "caution": "Some of these results are doubtful; see the notes after them.", "values": {"electronic_permittivity": null, "refractive_index": null, "principal_refractive_indices": null, "birefringence": null, "reflectance_below_the_gap": null, "electronic_polarisability_Å3_per_formula_unit": null, "electronic_permittivity_tensor": null, "born_charges_e": null}, "structure": {"cell": {"a": 14.874, "b": 3.518, "c": 9.244, "beta": 117.34}, "sites": [["Sc", "4i", 0.2201, 0, 0.3354], ["Sc", "4i", 0.4705, 0, 0.6617], ["Ti", "2a", 0, 0, 0], ["O", "4i", 0.0542, 0, 0.2337], ["O", "4i", 0.3157, 0, 0.5876], ["Se", "4i", 0.1167, 0, 0.6348], ["Se", "4i", 0.3694, 0, 0.9836]], "relaxed_in": "r²SCAN", "starting_structure": "a calculated one from the Open Quantum Materials Database"}, "ground_state": {"method": "r²SCAN", "program": "dft", "energy_above_hull_meV_per_atom": 47, "magnetic_order": "none"}, "notes_on_the_results": {"notes": ["The numbers that follow are only as calculated, and are too unsure to count as results. The response to a field didn't converge with the k-points of our usual mesh, and no finer one was run.", "Electronic permittivity ε∞, with the ions held: 11.07 along b, and from 6.34 to 7.93 in the plane of a and c, with a mean of 8.45. Well below the gap and above the vibrations, the mean gives a refractive index of 2.907, and the birefringence is 0.809.", "Born charges in e, as means over directions, with their range over an element's sites: Sc +4.09 to +4.34, Ti +6.76, O −3.13 to −2.99, Se −3.16 to −2.53.", "Where the gap without exact exchange is narrow or closed, as it is here, HSE06's electronic permittivity can be far off.", "The structure's stability wasn't tested in HSE06. In r²SCAN a vibration at Γ is imaginary, at 199i cm⁻¹.", "The remaining notes are on the crystal's structure and ground state.", "In r²SCAN, a gap as narrow as this crystal's is often half the real one, or less."]}, "run_times": {"this_property": ["HSE06 single point (13 atoms, 48 k-points): 23 s on 16 vCPUs (AMD EPYC).", "HSE06 DFPT permittivity and Born charges with their ground state (13 atoms, 48 k-points): 20 min on 32 vCPUs (Intel Xeon).", "Together these used 11 vCPU-hours."]}}